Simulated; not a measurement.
{"formula": "Sr2CuReN4", "space_group": "P2_1/m", "property": "band gap", "method": {"name": "HSE06, without phonons or spin–orbit coupling, but for the values that name the coupling", "program": "dft", "known_error": "In our tests on nine compounds of Cu with an early transition metal, HSE06 was usually too wide, by 0.3 eV on average, and in two such oxides of Ag it was within 0.25."}, "notes": ["HSE06's band edges were sought on its k-mesh, at points where the ground state's bands lie at or near their edges, and where its own levels pointed to a narrower gap. So a place that symmetry doesn't fix is usually taken from those bands, and is only rough.", "The change that spin–orbit coupling makes to the gap is from HSE06 made self-consistent with it.", "Coordinates of k are in the reciprocal axes of the conventional cell."], "values": {"band_gap_eV": 1.79, "gap_type": "indirect", "valence_top_at": "zone-boundary point k = (0.5, 0, 0)", "conduction_bottom_at": "Γ", "least_direct_gap_eV": 1.98, "least_direct_gap_at": "near k = (0.22, 0, 0.04)", "band_gap_with_spin_orbit_eV": 1.79, "least_direct_gap_with_spin_orbit_eV": 1.97}, "structure": {"cell": {"a": 6.254, "b": 5.833, "c": 7.124, "beta": 109.11}, "sites": [["Sr", "2e", 0.1844, 0.25, 0.4177], ["Sr", "2e", 0.2683, 0.25, 0.9412], ["Cu", "2e", 0.6625, 0.25, 0.3762], ["Re", "2e", 0.7179, 0.25, 0.7964], ["N", "2e", 0.8964, 0.25, 0.0513], ["N", "2e", 0.9001, 0.25, 0.6319], ["N", "4f", 0.4674, 0.5031, 0.2497]], "relaxed_in": "r²SCAN", "starting_structure": "a guess, made by putting other elements into another crystal's structure, and relaxing or resizing it with learned potentials"}, "ground_state": {"method": "r²SCAN", "program": "dft", "energy_above_hull_meV_per_atom": 0, "band_gap_eV": 0.97, "band_gap_with_spin_orbit_eV": 0.97, "magnetic_order": "none"}, "run_times": {"this_property": ["HSE06 single point with band energies, 2 runs (16 atoms): 20 s (3×3×3 k-mesh, bands at 2 k-points) and 55 s (80 k-points, bands at 5 k-points) on 16 vCPUs (Intel Xeon).", "HSE06+SOC single point with band energies (16 atoms, 3×3×3 k-mesh, bands at 2 k-points): 1.7 min on 32 vCPUs (Intel Xeon).", "Together these used 74 vCPU-minutes."]}}